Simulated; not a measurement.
{"film": "amorphous In–Ga–Zn oxide (In:Ga:Zn = 4:2:3)", "defect": "one F in place of an O", "method": "Plane-wave PAW DFT in our DFT code, at the one k-point (¼, ¼, ¼) and at the film's own fixed lattice. r²SCAN found the structures, with the middle of a smooth cutoff at 330 eV in the searches and then at 540 eV. HSE06, DD-PBE0 and HISS are single points at those structures, at 510 eV. DD-PBE0 has 1/ε∞ = 0.267 of exact exchange, by the film's calculated ε∞, and HISS is a double range-separated hybrid. An even number of electrons was relaxed without spin, and then tested for a lower magnetic state in r²SCAN, but not in the hybrids. \"HSE06, relaxed\" is no single point, but has each structure converged again in HSE06. At each charge DFT relaxed starting structures about the site. Where a first round of those gave a form of the wanted sort, with an even number of electrons, a learned potential proposed more. The lowest form of that sort was taken, which needn't be the lowest in the cell. Where hops were searched, it then settled, step by step, into any lower minimum that it reaches with its charge kept, either over less than 0.2 eV or, if that minimum is no hop away, by a way no higher than its lowest hop. The film wasn't annealed about it. At +1 it's the ion F⁻ at the chosen O's site, or within 2.5 Å of it. At −1, r²SCAN searched for a form that traps two further electrons on metals, of which one lies within 4.2 Å of that site or of the ion. Where there is none, or the level (+1/−1) lies over the conduction edge, it's a shallow donor as far as this search shows, and any such trap is at most metastable. Its starts had the ion at or beside its site, so that form and level are for an ion that has had no time to diffuse away. Parting into a neutral vacancy and a distant ion is often lower, and is estimated apart, where both were calculated. That adds the vacancy's formation energy to that of the added ion that is its cell's lowest in r²SCAN, with no interaction or barrier. Charge 0 wasn't searched, since all three traps of one electron that we tested gave it to the band in a larger cell. A formation energy has the Fermi level at the same method's conduction edge, counts F from ½F₂ and O from ½O₂ at rest, and has Kumagai and Oba's correction for a charge's images. A level (q/q′) is the Fermi level at which those charges' lowest forms tie. Unless they say otherwise, levels are counted from the same method's conduction edge in the perfect cell, with its atoms at rest, so a positive one is in the band. The valence edge is that cell's highest filled level, and a level under it means that the holes would rather be in the band. Two charges' forms may lie at different places, and what is calculated from both then includes the energy of that move. A site that has no such form, as one that traps nothing, has no value. Two sites that lead to one form count once. Each quantity is over the sites that have it in all the methods shown, if there are at least four, and a method that lacks over a fifth of its sites isn't shown. Any groups are by the metals about the defect's anion, or for a level or a filling about the O that was taken out.", "film's_making": "The film is modelled by 6 cubic, periodic and stoichiometric cells of 168 atoms, with no surface and no hydrogen of their own. A learned potential cooled each from a melt, at 10 K/ps from 1,900 to 700 K, at no pressure. 2 more of this film's cells were dropped for beginning to crystallise. r²SCAN relaxed the cells to zero pressure, though a cube keeps a shear stress of about 1 GPa, and aged them: it put a vacancy (neutral, and +2) or a proton at each O, or a hydride beside each metal atom, relaxed, undid that and relaxed again, and kept any form that was over 0.04 eV lower with no O–O or metal–metal bond. A wider search can still find lower ones. A sputtered or ALD film isn't made so, and its structure may differ.", "known_errors": {"levels": "At 30 sites of ten such defects in three compositions, r²SCAN's search was repeated with up to twice the starts and other random shakes. Of their 55 forms, 51 kept their energy within 0.05 eV. The other four differed by 0.3 to 0.5 eV (20 to 35% of r²SCAN's mean gap), two each way, so a search can miss a lower form. The two that fell were among the five traps beside F or Cl, so the level (+1/−1) may well be too high, there by 0.15 eV. In cells four times as large, relaxed again in r²SCAN at the lower cutoff and with no new search, 55 formation energies moved by 0.13 eV, and 39 levels by 0.12 (root mean squares; both about 9% of that gap). Those of charged added O, of two holes and of two trapped electrons moved by up to 0.5. At the same structures, 16 r²SCAN levels differed in VASP by 0.04 eV, and 47 formation energies by 0.08 (root mean squares; 3 and 6% of that gap). From each method's conduction edge, 27 two-electron levels of added O, and of N, F or Cl in an O's place, lay on average 0.60 eV higher in r²SCAN than in the RPA with G₀W₀'s edge, and 0.42 higher in HSE06 (20 and 14% of G₀W₀'s gap). DD-PBE0's and HISS's differed from the RPA's by 2 and 4% of it (root mean squares)."}, "lab_check": {"levels": "No energy or level of this defect in an amorphous film was compared with a measurement, so those and their trends with composition are unchecked. In crystals, the enthalpies of making ZnF₂ and GaF₃ from their metals' oxides and F₂, with O₂ given off, were compared with measured ones, at 298 K and with r²SCAN's harmonic modes. HSE06's were 2.5% off (0.05 eV for each F; a root mean square), within our bar of 0.2 eV, r²SCAN's and DD-PBE0's 3%, and HISS's 6%. In crystalline In₂O₃ and ZnO, r²SCAN's search found no form that traps further electrons. That agrees with measured films of In₂O₃ and (Mg,Zn)O, in which F is a shallow donor, though most of their F gives no carrier. HSE06's gap of amorphous InGaZnO₄ is 21% under measured ones, and DD-PBE0's and HISS's are 8 to 9% over."}, "density_g/cm³": 6.04, "sites": "12 in 6 cells, each an O that was chosen at random, apart from its cell's others", "of_which_are_in_a_lower_form_of_their_cell,_to_which_the_defect_led,_and_needn't_be_typical": 2, "of_which_had_their_hops_searched,_and_so_could_settle_lower": 11, "mean_gap_eV": {"r²SCAN": 1.14, "HSE06": 2.22, "DD-PBE0": 3.08, "HISS": 3.15, "HSE06, relaxed": 2.28}, "sites_with_a_form_from_r²SCAN's_search,_by_charge": {"+1": 12, "−1": 12}, "sites_with_both_even_charges,_by_the_stablest_at_the_conduction_edge": {"r²SCAN": {"+1": 12}, "HSE06": {"+1": 12}, "DD-PBE0": {"+1": 12}, "HISS": {"+1": 12}, "HSE06, relaxed": {"+1": 12}}, "the level (+1/−1) from the conduction edge, in eV": {"sites": 12, "mean": {"r²SCAN": 0.95, "HSE06": 0.77, "DD-PBE0": 0.42, "HISS": 0.5, "HSE06, relaxed": 0.73}, "standard_deviation": {"r²SCAN": 0.18, "HSE06": 0.2, "DD-PBE0": 0.2, "HISS": 0.24, "HSE06, relaxed": 0.2}, "least": {"r²SCAN": 0.65, "HSE06": 0.46, "DD-PBE0": 0.1, "HISS": 0.13, "HSE06, relaxed": 0.43}, "most": {"r²SCAN": 1.22, "HSE06": 1.1, "DD-PBE0": 0.75, "HISS": 0.88, "HSE06, relaxed": 1.04}, "note": "At 11 of the 12 the trap is shallow in r²SCAN, and a larger cell may not hold it."}, "the formation energy at charge +1, in eV": {"sites": 12, "mean": {"r²SCAN": -1.22, "HSE06": -1.02, "DD-PBE0": -0.66, "HISS": -0.7, "HSE06, relaxed": -0.95}, "standard_deviation": {"r²SCAN": 0.29, "HSE06": 0.31, "DD-PBE0": 0.31, "HISS": 0.34, "HSE06, relaxed": 0.32}, "least": {"r²SCAN": -1.69, "HSE06": -1.52, "DD-PBE0": -1.17, "HISS": -1.25, "HSE06, relaxed": -1.46}, "most": {"r²SCAN": -0.66, "HSE06": -0.42, "DD-PBE0": -0.06, "HISS": -0.05, "HSE06, relaxed": -0.37}}, "the formation energy at charge −1, in eV": {"sites": 12, "mean": {"r²SCAN": 0.69, "HSE06": 0.53, "DD-PBE0": 0.17, "HISS": 0.3, "HSE06, relaxed": 0.51}, "standard_deviation": {"r²SCAN": 0.43, "HSE06": 0.47, "DD-PBE0": 0.48, "HISS": 0.56, "HSE06, relaxed": 0.46}, "least": {"r²SCAN": 0.04, "HSE06": -0.17, "DD-PBE0": -0.55, "HISS": -0.59, "HSE06, relaxed": -0.21}, "most": {"r²SCAN": 1.41, "HSE06": 1.29, "DD-PBE0": 0.95, "HISS": 1.14, "HSE06, relaxed": 1.25}, "note": "At 11 of the 12 the trap is shallow in r²SCAN, and a larger cell may not hold it."}, "the Fermi level at which the ion at charge +1 would take two electrons and part into a neutral vacancy and a distant ion, from the conduction edge, in eV": {"sites": 10, "mean": {"r²SCAN": 0.83, "HSE06": 0.66, "DD-PBE0": 0.31, "HISS": 0.42, "HSE06, relaxed": 0.62}, "standard_deviation": {"r²SCAN": 0.15, "HSE06": 0.15, "DD-PBE0": 0.15, "HISS": 0.16, "HSE06, relaxed": 0.15}, "least": {"r²SCAN": 0.68, "HSE06": 0.5, "DD-PBE0": 0.15, "HISS": 0.24, "HSE06, relaxed": 0.47}, "most": {"r²SCAN": 1.08, "HSE06": 0.93, "DD-PBE0": 0.59, "HISS": 0.76, "HSE06, relaxed": 0.89}, "note": "At 2 of the 10 the vacancy is shallow in r²SCAN."}, "the energy of filling the same site's vacancy from ½F₂, from charge 0 to +1, with electrons at the conduction edge, in eV": {"sites": 10, "mean": {"r²SCAN": -4.89, "HSE06": -4.5, "DD-PBE0": -4.2, "HISS": -4.64, "HSE06, relaxed": -4.44}, "standard_deviation": {"r²SCAN": 0.27, "HSE06": 0.29, "DD-PBE0": 0.3, "HISS": 0.34, "HSE06, relaxed": 0.28}, "least": {"r²SCAN": -5.28, "HSE06": -4.99, "DD-PBE0": -4.69, "HISS": -5.18, "HSE06, relaxed": -4.91}, "most": {"r²SCAN": -4.43, "HSE06": -4.08, "DD-PBE0": -3.77, "HISS": -4.24, "HSE06, relaxed": -4.04}}, "the energy of filling the same site's vacancy from ½F₂, from charge +2 to +1, with electrons at the conduction edge, in eV": {"sites": 9, "mean": {"r²SCAN": -4.34, "HSE06": -4.35, "DD-PBE0": -4.76, "HISS": -5.13, "HSE06, relaxed": -4.37}, "standard_deviation": {"r²SCAN": 0.29, "HSE06": 0.33, "DD-PBE0": 0.34, "HISS": 0.41, "HSE06, relaxed": 0.32}, "least": {"r²SCAN": -4.64, "HSE06": -4.82, "DD-PBE0": -5.24, "HISS": -5.74, "HSE06, relaxed": -4.84}, "most": {"r²SCAN": -3.9, "HSE06": -3.89, "DD-PBE0": -4.29, "HISS": -4.52, "HSE06, relaxed": -3.92}, "note": "Those that have it needn't be typical."}}